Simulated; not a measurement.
{"material": "YZn₃ on Ga₂AsP(110)", "family": "metallic compounds on III–V and II–VI semiconductors", "design": {"semiconductor": "Ga2AsP", "face": "(110)", "contact": "YZn3"}, "name": "YZn₃ on Ga₂AsP(110)", "semiconductor": "Ga2AsP", "semiconductor_face": "(110)", "contact": "YZn3", "contact_structure": "relaxed from COD 2106397", "contact_space_group": "Pnma", "spin": "none, so any magnetic order is left out", "terminating_element": null, "segregated_element": null, "method": "Periodic cells of alternating semiconductor and contact, each with two interfaces and its own orientation of the contact, which takes the strain. The learned potential PET-MAD chose each cell's endings and arrangement. Our DFT code then relaxed all but the semiconductor's middle in r²SCAN (with that build's own PAW datasets, at 480 eV). That build's own runs of the bulk crystals set its energies and levels against tables of the crystals' lattices, energies of formation and HSE06 band edges. Those tables and the comparison with measurements were made beforehand, with older builds of our DFT code. A barrier joins r²SCAN's Fermi level to the bulk's HSE06 band edges through the electrostatic potential in that middle, with spin–orbit coupling in the valence edge. It and the interface energy are means of the cell's two interfaces. The interface energy is against the bulk semiconductor and the strained contact, whose strain energy is the learned potential's, at the chemical potentials given, which are in the middle of any range that is left free, and against the pure element for any added atoms. That with no reservoir has each cell at the potentials that favour it least, of those that the two crystals allow with the difference between the two mixed elements held as given. A relaxation has settled once its forces are under 0.12 eV/Å and the next step promises under 0.03 eV, or once they are under 0.35 eV/Å and two steps have gained under 0.03 eV.", "check_against_measurements": {"summary": "This method failed its comparison with measurements on such contacts. Against 47 published barriers of cleanly laid contacts on III–V crystals, nearly all pure metals and two on an antimony-covered face, it was 0.30 eV off (root mean square), and 0.19 eV too low on average. The difference between two contacts on one crystal was 0.22 eV off, which is worse than the 0.17 eV of predicting none, though the difference between two semiconductors under one metal did beat that. These compounds, the ordered alloys and interface energies are unchecked. So these values are this method's, and aren't known to be a real contact's.", "properties": {}}, "notes": ["with one cell, the barrier is that of the arrangement found, and another search could give a different one", "arsenic's chemical potential is against its layers as r²SCAN relaxed them, which lie much further apart than in grey arsenic", "every interface is clean and at 0 K; the search lets the outer 3 to 4 Å of each crystal mix, which for a reactive metal can take up most or all of the contact, as that may be only 11 Å thick", "the search is short and can miss the lowest arrangement, and the barriers have no image lowering or band bending", "the k-mesh is shifted to leave out the zone's centre, so states at a band's very edge aren't sampled; a negative barrier means that the Fermi level lies in the band, and its size is rough", "VASP supplied the band edges' small steps from the k-mesh to the true extrema, and the spin–orbit shift", "the two mixed elements' chemical potentials differ as the energies of formation of GaAs and GaP do, or as nearly as the contact allows", "Ga₂AsP is an ordered crystal, which stands for the alloy with equal parts"], "electron_barrier_eV": 0.86, "hole_barrier_eV": 0.95, "hse06_band_gap_eV": 1.81, "interface_energy_J_per_m2": 0.45, "interface_energy_with_no_reservoir_J_per_m2": 0.76, "values_are": "means over the cells", "cells_without_a_result": 0, "barrier_standard_error_eV": 0.14, "barrier_standard_error_is": "from the 0.14 eV by which such a contact's cells usually scatter", "chemical_potentials_against_the_elements_eV": {"Ga": -0.44, "As": -0.44, "P": -0.59, "Y": -0.83, "Zn": -0.28}, "cells": [{"contact_face": "(001)", "contact_strains_percent": [4.4, -3.3], "area_angstrom2": 87.4, "formula": "As28Ga52P24Y28Zn72", "electron_barrier_eV": 0.86, "hole_barrier_eV": 0.95, "interface_energy_J_per_m2": 0.45, "rough_electron_barriers_at_the_semiconductors_upper_and_lower_faces_from_the_field_in_its_middle_eV": [0.95, 0.76], "k_mesh": [4, 2, 1], "largest_force_eV_per_angstrom": 0.071, "relaxation_settled": true, "thickest_mixed_layer_angstrom": 0.9, "contact_atoms": 100, "contact_atoms_over_3.6_angstrom_from_the_semiconductors": 75, "structure_from_the_learned_potential": {"lattice_angstrom": [[7.861, 0.0, 0.0], [0.0, 11.122, 0.0], [2.757, -3.826, 46.511]], "species": ["Y", "Y", "Y", "Zn", "Zn", "Zn", "Zn", "Zn", "Zn", "Zn", "Zn", "Zn", "Zn", "Zn", "Zn", "Zn", "Zn", "Zn", "Zn", "Zn", "Zn", "Y", "Y", "Y", "As", "Y", "Ga", "Ga", "Y", "As", "Ga", "Ga", "As", "As", "P", "Ga", "P", "P", "P", "Ga", "Ga", "Ga", "Ga", "Ga", "Ga", "Ga", "As", "As", "As", "As", "Ga", "P", "Ga", "P", "Ga", "P", "Ga", "P", "As", "Ga", "As", "Ga", "As", "Ga", "As", "Ga", "Ga", "P", "Ga", "P", "Ga", "P", "Ga", "P", "As", "Ga", "As", "Ga", "As", "Ga", "As", "Ga", "Ga", "P", "Ga", "P", "Ga", "P", "Ga", "P", "As", "Ga", "As", "Ga", "As", "Ga", "As", "Ga", "Ga", "P", "Ga", "P", "Ga", "P", "Ga", "P", "As", "As", "As", "As", "Ga", "Ga", "Ga", "Ga", "Ga", "Ga", "Ga", "P", "P", "Ga", "P", "P", "As", "Y", "As", "Ga", "As", "Ga", "As", "Y", "Ga", "Ga", "Y", "Y", "Y", "Zn", "Zn", "Zn", "Zn", "Zn", "Zn", "Zn", "Zn", "Zn", "Zn", "Zn", "Zn", "Zn", "Zn", "Zn", "Zn", "Zn", "Zn", "Y", "Y", "Y", "Y", "Y", "Y", "Zn", "Zn", "Zn", "Zn", "Zn", "Zn", "Zn", "Zn", "Zn", "Zn", "Zn", "Zn", "Zn", "Zn", "Zn", "Zn", "Zn", "Zn", "Y", "Y", "Y", "Y", "Y", "Y", "Zn", "Zn", "Zn", "Zn", "Zn", "Zn", "Zn", "Zn", "Zn", "Zn", "Zn", "Zn", "Zn", "Zn", "Zn", "Zn", "Zn", "Zn", "Y", "Y", "Y"], "cartesian_positions_angstrom": [[2.456, 3.898, -17.3], [5.128, 11.31, -17.174], [7.704, 7.659, -17.16], [7.403, 4.638, -17.121], [4.787, 8.343, -17.028], [0.203, 10.648, -16.97], [5.395, 3.201, -16.958], [2.207, 0.948, -16.971], [2.768, 6.904, -16.904], [5.216, 5.886, -16.232], [7.762, 2.108, -16.193], [2.563, 9.528, -16.142], [1.084, 5.674, -15.254], [3.79, 2.092, -15.174], [6.479, 9.564, -15.145], [3.498, 4.687, -14.733], [6.068, 1.127, -14.503], [1.151, 8.172, -14.475], [1.55, 3.167, -14.48], [4.139, 10.723, -14.412], [6.805, 7.079, -14.3], [6.437, 4.095, -14.184], [4.003, 7.657, -14.079], [1.182, 11.357, -14.068], [4.3, 5.152, -12.415], [1.53, 5.613, -12.345], [6.891, 1.456, -12.165], [6.081, 8.217, -12.012], [4.047, 2.279, -12.027], [3.996, 9.916, -12.009], [1.944, 8.538, -11.972], [1.236, 2.514, -11.964], [7.811, 9.936, -11.859], [7.274, 4.084, -11.461], [1.888, 7.038, -9.915], [3.958, 5.741, -9.964], [5.868, 7.133, -9.829], [2.056, 1.392, -9.848], [5.883, 1.299, -9.869], [3.966, 11.029, -9.778], [0.086, 11.12, -9.753], [7.695, 5.675, -9.656], [5.913, 2.748, -7.93], [2.03, 2.739, -7.892], [1.922, 8.256, -7.825], [5.891, 8.316, -7.803], [3.959, 4.214, -8.009], [3.89, 9.674, -7.812], [0.035, 4.152, -7.809], [7.864, 9.725, -7.793], [7.864, 0.082, -5.864], [5.898, 6.935, -5.889], [7.86, 5.6, -5.862], [5.885, 1.41, -5.937], [3.92, 0.066, -5.88], [1.974, 6.91, -5.894], [3.949, 5.573, -5.933], [1.973, 1.418, -5.911], [7.861, 9.732, -3.931], [5.896, 8.293, -3.931], [7.861, 4.171, -3.931], [5.896, 2.732, -3.931], [3.93, 9.732, -3.931], [1.965, 8.293, -3.931], [3.93, 4.171, -3.931], [1.965, 2.732, -3.931], [7.861, 0.049, -1.965], [5.896, 6.951, -1.965], [7.861, 5.61, -1.965], [5.896, 1.39, -1.965], [3.93, 0.049, -1.965], [1.965, 6.951, -1.965], [3.93, 5.61, -1.965], [1.965, 1.39, -1.965], [7.861, 9.732, 0.0], [5.896, 8.293, 0.0], [7.861, 4.171, 0.0], [5.896, 2.732, 0.0], [3.93, 9.732, 0.0], [1.965, 8.293, 0.0], [3.93, 4.171, 0.0], [1.965, 2.732, 0.0], [7.861, 0.049, 1.965], [5.896, 6.951, 1.965], [7.861, 5.61, 1.965], [5.896, 1.39, 1.965], [3.93, 0.049, 1.965], [1.965, 6.951, 1.965], [3.93, 5.61, 1.965], [1.965, 1.39, 1.965], [7.861, 9.732, 3.931], [5.896, 8.293, 3.931], [7.861, 4.171, 3.931], [5.896, 2.732, 3.931], [3.93, 9.732, 3.931], [1.965, 8.293, 3.931], [3.93, 4.171, 3.931], [1.965, 2.732, 3.931], [7.856, 0.022, 5.887], [5.879, 6.979, 5.931], [7.863, 5.66, 5.858], [5.886, 1.354, 5.875], [3.944, -0.012, 5.947], [1.967, 6.996, 5.899], [3.91, 5.633, 5.884], [1.978, 1.332, 5.891], [7.851, 4.064, 7.706], [0.012, 9.739, 7.865], [3.886, 4.155, 7.835], [3.948, 9.779, 8.042], [5.828, 2.748, 7.771], [1.969, 2.682, 7.821], [1.999, 8.306, 7.896], [5.895, 8.3, 7.948], [0.061, 5.443, 9.606], [7.699, 11.334, 9.679], [3.941, 5.552, 9.813], [1.989, 6.9, 9.773], [5.948, 6.838, 9.839], [4.001, 11.344, 9.981], [5.876, 1.668, 9.843], [1.925, 1.517, 9.958], [7.138, 9.965, 11.568], [0.155, 7.447, 11.74], [0.086, 4.49, 11.916], [2.013, 3.002, 12.035], [4.137, 4.362, 12.071], [6.19, 2.716, 12.084], [4.248, 10.575, 12.417], [1.518, 11.179, 12.399], [5.06, 6.99, 12.41], [3.009, 8.292, 12.56], [4.074, 2.017, 14.132], [6.352, 9.506, 14.203], [1.617, 5.571, 14.257], [6.883, 1.384, 14.347], [6.5, 6.472, 14.457], [1.47, 8.635, 14.538], [1.224, 2.511, 14.543], [4.466, 4.993, 14.554], [3.488, 10.198, 14.818], [6.71, 3.87, 15.208], [3.904, 7.546, 15.298], [1.148, 11.134, 15.332], [5.325, 11.344, 16.278], [2.733, 3.789, 16.276], [0.025, 7.532, 16.315], [2.91, 1.22, 16.99], [5.508, 8.655, 17.046], [4.948, 2.663, 17.096], [0.364, 4.96, 17.056], [2.355, 6.396, 17.114], [7.516, 10.078, 17.161], [5.285, 5.656, 17.226], [-0.012, 1.978, 17.249], [2.58, 9.358, 17.398], [2.642, 3.82, 19.261], [5.245, 11.221, 19.264], [-0.01, 7.512, 19.3], [5.558, 3.1, 19.493], [0.303, 10.507, 19.54], [2.918, 6.81, 19.523], [7.582, 4.526, 19.446], [2.327, 0.828, 19.433], [4.94, 8.239, 19.463], [5.28, 5.694, 20.262], [0.045, 1.985, 20.265], [2.656, 9.398, 20.33], [3.947, 1.968, 21.276], [6.552, 9.378, 21.309], [1.325, 5.665, 21.301], [1.655, 3.124, 22.108], [4.274, 10.543, 22.12], [6.887, 6.826, 22.127], [3.678, 4.556, 22.074], [6.298, 0.85, 22.056], [1.044, 8.261, 22.096], [6.606, 3.847, 22.292], [1.365, 11.268, 22.297], [3.984, 7.549, 22.31], [3.996, 2.003, 24.277], [6.606, 9.402, 24.304], [1.362, 5.696, 24.303], [6.294, 6.407, 24.533], [1.065, 2.7, 24.519], [3.668, 10.122, 24.516], [4.27, 4.982, 24.486], [6.9, 1.274, 24.454], [1.652, 8.678, 24.488], [6.562, 3.824, 25.304], [1.31, 11.223, 25.287], [3.947, 7.523, 25.311], [2.661, 3.833, 26.326], [5.284, 11.26, 26.272], [0.033, 7.539, 26.33], [4.942, 2.679, 27.163], [7.56, 10.086, 27.143], [2.328, 6.377, 27.152], [2.924, 1.235, 27.024], [5.538, 8.654, 27.105], [0.302, 4.952, 27.093], [5.243, 5.663, 27.348], [-0.0, 1.951, 27.305], [2.611, 9.364, 27.314]]}, "structure_relaxed_in_r2scan": {"lattice_angstrom": [[7.861, 0.0, 0.0], [0.0, 11.122, 0.0], [2.743, -3.846, 46.556]], "species": ["Y", "Y", "Y", "Zn", "Zn", "Zn", "Zn", "Zn", "Zn", "Zn", "Zn", "Zn", "Zn", "Zn", "Zn", "Zn", "Zn", "Zn", "Zn", "Zn", "Zn", "Y", "Y", "Y", "As", "Y", "Ga", "Ga", "Y", "As", "Ga", "Ga", "As", "As", "P", "Ga", "P", "P", "P", "Ga", "Ga", "Ga", "Ga", "Ga", "Ga", "Ga", "As", "As", "As", "As", "Ga", "P", "Ga", "P", "Ga", "P", "Ga", "P", "As", "Ga", "As", "Ga", "As", "Ga", "As", "Ga", "Ga", "P", "Ga", "P", "Ga", "P", "Ga", "P", "As", "Ga", "As", "Ga", "As", "Ga", "As", "Ga", "Ga", "P", "Ga", "P", "Ga", "P", "Ga", "P", "As", "Ga", "As", "Ga", "As", "Ga", "As", "Ga", "Ga", "P", "Ga", "P", "Ga", "P", "Ga", "P", "As", "As", "As", "As", "Ga", "Ga", "Ga", "Ga", "Ga", "Ga", "Ga", "P", "P", "Ga", "P", "P", "As", "Y", "As", "Ga", "As", "Ga", "As", "Y", "Ga", "Ga", "Y", "Y", "Y", "Zn", "Zn", "Zn", "Zn", "Zn", "Zn", "Zn", "Zn", "Zn", "Zn", "Zn", "Zn", "Zn", "Zn", "Zn", "Zn", "Zn", "Zn", "Y", "Y", "Y", "Y", "Y", "Y", "Zn", "Zn", "Zn", "Zn", "Zn", "Zn", "Zn", "Zn", "Zn", "Zn", "Zn", "Zn", "Zn", "Zn", "Zn", "Zn", "Zn", "Zn", "Y", "Y", "Y", "Y", "Y", "Y", "Zn", "Zn", "Zn", "Zn", "Zn", "Zn", "Zn", "Zn", "Zn", "Zn", "Zn", "Zn", "Zn", "Zn", "Zn", "Zn", "Zn", "Zn", "Y", "Y", "Y"], "cartesian_positions_angstrom": [[2.446, 3.914, -17.336], [5.129, 11.335, -17.196], [7.681, 7.663, -17.207], [7.395, 4.627, -17.143], [4.745, 8.323, -17.084], [0.204, 10.657, -16.971], [5.376, 3.214, -16.942], [2.205, 0.953, -16.986], [2.722, 6.922, -16.86], [5.221, 5.917, -16.214], [7.782, 2.137, -16.192], [2.595, 9.555, -16.133], [1.05, 5.674, -15.263], [3.771, 2.118, -15.15], [6.459, 9.576, -15.154], [3.497, 4.705, -14.734], [6.074, 1.156, -14.53], [1.186, 8.192, -14.526], [1.529, 3.189, -14.465], [4.12, 10.767, -14.384], [6.845, 7.084, -14.291], [6.43, 4.122, -14.195], [4.032, 7.67, -14.08], [1.157, 11.37, -14.099], [4.27, 5.169, -12.403], [1.496, 5.615, -12.365], [6.905, 1.46, -12.192], [6.107, 8.195, -11.993], [4.074, 2.298, -12.046], [4.04, 9.898, -12.007], [1.98, 8.523, -11.974], [1.246, 2.548, -11.94], [7.845, 9.902, -11.856], [7.232, 4.054, -11.457], [1.882, 7.011, -9.893], [3.945, 5.746, -9.958], [5.869, 7.118, -9.813], [2.048, 1.386, -9.851], [5.891, 1.303, -9.853], [3.972, 11.036, -9.8], [0.08, 11.119, -9.766], [7.696, 5.659, -9.665], [5.898, 2.727, -7.93], [2.032, 2.736, -7.902], [1.92, 8.251, -7.834], [5.886, 8.32, -7.807], [3.96, 4.218, -7.994], [3.884, 9.679, -7.817], [0.025, 4.138, -7.815], [7.863, 9.725, -7.796], [7.865, 0.081, -5.876], [5.898, 6.935, -5.882], [7.862, 5.595, -5.877], [5.883, 1.406, -5.921], [3.919, 0.063, -5.89], [1.972, 6.915, -5.885], [3.944, 5.579, -5.938], [1.974, 1.417, -5.905], [7.861, 9.732, -3.931], [5.896, 8.293, -3.931], [7.861, 4.171, -3.931], [5.896, 2.732, -3.931], [3.93, 9.732, -3.931], [1.965, 8.293, -3.931], [3.93, 4.171, -3.931], [1.965, 2.732, -3.931], [7.861, 0.049, -1.965], [5.896, 6.951, -1.965], [7.861, 5.61, -1.965], [5.896, 1.39, -1.965], [3.93, 0.049, -1.965], [1.965, 6.951, -1.965], [3.93, 5.61, -1.965], [1.965, 1.39, -1.965], [7.861, 9.732, 0.0], [5.896, 8.293, 0.0], [7.861, 4.171, 0.0], [5.896, 2.732, 0.0], [3.93, 9.732, 0.0], [1.965, 8.293, 0.0], [3.93, 4.171, 0.0], [1.965, 2.732, 0.0], [7.861, 0.049, 1.965], [5.896, 6.951, 1.965], [7.861, 5.61, 1.965], [5.896, 1.39, 1.965], [3.93, 0.049, 1.965], [1.965, 6.951, 1.965], [3.93, 5.61, 1.965], [1.965, 1.39, 1.965], [7.861, 9.732, 3.931], [5.896, 8.293, 3.931], [7.861, 4.171, 3.931], [5.896, 2.732, 3.931], [3.93, 9.732, 3.931], [1.965, 8.293, 3.931], [3.93, 4.171, 3.931], [1.965, 2.732, 3.931], [7.856, 0.036, 5.884], [5.88, 6.982, 5.916], [7.863, 5.661, 5.865], [5.881, 1.358, 5.869], [3.939, -0.005, 5.948], [1.97, 6.997, 5.897], [3.914, 5.635, 5.89], [1.98, 1.342, 5.88], [7.854, 4.064, 7.697], [0.006, 9.745, 7.844], [3.887, 4.159, 7.831], [3.949, 9.784, 8.022], [5.83, 2.749, 7.777], [1.97, 2.682, 7.826], [1.992, 8.313, 7.902], [5.894, 8.293, 7.938], [0.052, 5.451, 9.595], [7.707, 11.328, 9.667], [3.963, 5.571, 9.808], [1.984, 6.886, 9.754], [5.96, 6.86, 9.816], [3.985, 11.343, 9.975], [5.878, 1.655, 9.84], [1.92, 1.505, 9.929], [7.194, 9.907, 11.518], [0.158, 7.421, 11.773], [0.104, 4.466, 11.894], [2.04, 3.0, 12.021], [4.162, 4.368, 12.065], [6.206, 2.709, 12.077], [4.218, 10.574, 12.384], [1.506, 11.197, 12.423], [5.074, 6.936, 12.509], [3.053, 8.292, 12.647], [4.073, 2.019, 14.127], [6.344, 9.529, 14.163], [1.632, 5.603, 14.278], [6.91, 1.376, 14.336], [6.511, 6.466, 14.545], [1.436, 8.672, 14.531], [1.236, 2.529, 14.59], [4.464, 4.989, 14.569], [3.492, 10.239, 14.804], [6.706, 3.832, 15.219], [3.917, 7.55, 15.246], [1.127, 11.144, 15.328], [5.335, 11.368, 16.241], [2.747, 3.796, 16.254], [0.046, 7.563, 16.317], [2.873, 1.218, 16.948], [5.498, 8.673, 16.999], [4.908, 2.641, 17.129], [0.351, 4.976, 17.041], [2.36, 6.381, 17.1], [7.517, 10.062, 17.161], [5.282, 5.678, 17.253], [-0.038, 1.961, 17.304], [2.565, 9.342, 17.394], [2.626, 3.824, 19.25], [5.229, 11.21, 19.243], [-0.011, 7.514, 19.303], [5.541, 3.111, 19.516], [0.279, 10.526, 19.556], [2.902, 6.825, 19.521], [7.577, 4.509, 19.436], [2.323, 0.815, 19.409], [4.942, 8.222, 19.437], [5.299, 5.705, 20.266], [0.066, 1.999, 20.279], [2.673, 9.412, 20.324], [3.932, 1.957, 21.276], [6.537, 9.368, 21.312], [1.318, 5.657, 21.304], [1.658, 3.145, 22.14], [4.279, 10.562, 22.142], [6.889, 6.848, 22.16], [3.703, 4.546, 22.065], [6.327, 0.839, 22.041], [1.073, 8.255, 22.081], [6.614, 3.851, 22.321], [1.377, 11.266, 22.314], [3.987, 7.555, 22.322], [4.004, 2.002, 24.284], [6.604, 9.399, 24.307], [1.364, 5.704, 24.3], [6.318, 6.389, 24.575], [1.09, 2.682, 24.563], [3.686, 10.114, 24.556], [4.265, 5.005, 24.493], [6.905, 1.286, 24.457], [1.647, 8.699, 24.496], [6.538, 3.813, 25.334], [1.292, 11.204, 25.305], [3.934, 7.512, 25.327], [2.674, 3.845, 26.346], [5.308, 11.275, 26.288], [0.053, 7.552, 26.356], [4.927, 2.666, 27.221], [7.566, 10.058, 27.177], [2.328, 6.356, 27.18], [2.9, 1.246, 27.03], [5.52, 8.669, 27.123], [0.282, 4.968, 27.098], [5.225, 5.674, 27.399], [-0.016, 1.94, 27.347], [2.611, 9.361, 27.356]]}}], "notes_on_the_results": {"notes": ["the search could add or remove atoms at the chemical potentials given, as if from a reservoir, and the interface energy includes what that gained; had the two crystals been their only source, with pure elements left over or the alloy's proportions shifted, the same cells would give 0.76 J/m², or less if those elements reacted in turn"]}, "run_times": ["structure search with the learned potential PET-MAD (204 atoms): 722 s on 16 vCPUs (Intel Xeon).", "r²SCAN relaxation of a contact's cell in our DFT code (204 atoms): 419 s on 32 vCPUs (Intel Xeon).", "r²SCAN single point of a contact's cell in our DFT code (204 atoms): 309 s on 32 vCPUs (Intel Xeon).", "r²SCAN single point of the bulk semiconductor in our DFT code (4 atoms): 4 s on 16 vCPUs (AMD EPYC).", "r²SCAN single points of the bulk references in our DFT code, 5 runs (2 to 16 atoms): 4 to 26 s each on 8 vCPUs (AMD EPYC, Intel Xeon).", "r²SCAN single points of the bulk references in our DFT code, 2 runs (2 atoms): 4 to 5 s each on 16 vCPUs (AMD EPYC)."]}